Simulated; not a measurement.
{"formula": "MnInCr4S8", "space_group": "F-43m", "property": "band gap", "method": {"name": "HSE06, without phonons or spin–orbit coupling", "program": "dft", "known_error": "In our tests HSE06 left no gap in two magnets that are measured to have one of about 1 eV or more."}, "notes": ["The calculation keeps the crystal's symmetry, so it could miss a gap that needs orbitals or charges to order, or atoms to pair.", "The remaining notes are on the crystal's structure and ground state.", "Without a U, r²SCAN can turn an insulating sulfide or selenide with moments into a metal, as r²SCAN did GaV₄S₈ in our tests, though most such metals had no gap in HSE06 either.", "r²SCAN can give a metal moments that are too large, or that the real one lacks, and can choose the wrong order."], "structure": {"cell": {"a": 10.21}, "sites": [["Mn", "4a", 0, 0, 0], ["In", "4c", 0.25, 0.25, 0.25], ["Cr", "16e", 0.6283, 0.6283, 0.6283], ["S", "16e", 0.3897, 0.3897, 0.3897], ["S", "16e", 0.8645, 0.8645, 0.8645]], "relaxed_in": "r²SCAN", "starting_structure": "a guess, made by putting other elements into another crystal's structure, and relaxing or resizing it with learned potentials"}, "values": {"band_gap_eV": 0.0}, "ground_state": {"method": "r²SCAN", "program": "dft", "energy_above_hull_meV_per_atom": 11, "band_gap_eV": 0.0, "magnetic_order": "ferrimagnetic"}, "notes_on_the_results": {"notes": ["Neither spin has a gap at the Fermi level in HSE06.", "The remaining notes are on the crystal's structure and ground state.", "The ground state's Fermi level lies about 0.8 eV above a gap of about 0.7 eV, with 1 electron between them for every 14 atoms."]}, "run_times": {"this_property": ["HSE06 single point with band energies (14 atoms, 4×4×4 k-mesh, bands at 1 k-point, spin-polarised): 96 s on 16 vCPUs (AMD EPYC).", "HSE06 single point with band energies (14 atoms, 4×4×4 k-mesh, bands at 1 k-point, spin-polarised): 64 s on 32 vCPUs (AMD EPYC).", "PBEsol+U single point, 6 runs (14 atoms, 2×2×2 k-mesh, spin-polarised): 7 to 10 s each on 4 vCPUs (AMD EPYC), summing to 54 s.", "PBEsol+U search for the lowest filling of the orbitals (14 atoms, 2×2×2 k-mesh, spin-polarised, light settings): 63 s on 4 vCPUs (AMD EPYC).", "Together these used 68 vCPU-minutes."]}}